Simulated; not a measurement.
{"formula": "CeVSbO6", "space_group": "P-31c", "property": "electric field gradients and quadrupole couplings", "method": {"name": "r²SCAN+U (U = 1 eV on V)", "program": "dft", "known_error": "In our tests on 74 crystals, none a known magnet or with a U, 83 quadrupole couplings lay typically 10% from the measured ones, but small ones can be far off, and in four salts with nearly degenerate d orbitals Fe's Mössbauer splittings were mostly 1.6 to 3 times too large."}, "notes": ["The gradients are for atoms at rest. Vzz is the tensor's principal value of largest size. A coupling is the size of eQVzz/h, for the isotope's tabulated quadrupole moment Q (Stone, IAEA, INDC(NDS)-0833, 2021).", "Spin–orbit coupling is left out, which can move the gradients at and beside Ce and Sb. In our tests it moved some heavy elements' by next to nothing, and Bi's in Bi₂Se₃ by over half.", "The gradients are those of the magnetic state, whose order, uneven filling of the orbitals or slight distortion can give a site a gradient or an asymmetry that the structure's symmetry forbids. Where it makes a site's atoms differ, the largest is given. An NQR line leaves out the hyperfine field of that order, which would split it.", "The remaining notes are on the crystal's structure and ground state.", "r²SCAN leaves the 4f electron of trivalent Ce at the Fermi level, which can make an insulator a metal. A partly filled 4f shell has several states in r²SCAN, and a calculation can end in one that is up to 0.1 eV per atom above the lowest.", "In our tests on oxides, the gap in r²SCAN with a U missed measured ones by 0.5 eV on average, and was about as often too wide as too narrow.", "r²SCAN+U can choose the wrong magnetic order, or give one to a crystal that really has none."], "caution": "The crystal's structure or ground state is in some doubt; see the notes after the results.", "structure": {"cell": {"a": 5.198, "c": 9.797}, "sites": [["Ce", "2b", 0, 0, 0], ["V", "2c", "1/3", "2/3", 0.25], ["Sb", "2d", "2/3", "1/3", 0.25], ["O", "12i", 0.0017, 0.3578, 0.6397]], "relaxed_in": "r²SCAN+U (U = 1 eV on V)", "starting_structure": "a calculated one from the Alexandria database"}, "values": {"sites": {"Ce": {"Vzz_1e21_V_per_m2": null}, "V": {"Vzz_1e21_V_per_m2": 8.65, "asymmetry": 0.0, "isotope": "51V", "quadrupole_coupling_size_MHz": 10.9, "highest_NQR_line_MHz": 2.33}, "Sb": {"Vzz_1e21_V_per_m2": 3.31, "asymmetry": 0.0, "Vzz_axis": "along c", "isotope": "121Sb", "quadrupole_coupling_size_MHz": 43.4, "highest_NQR_line_MHz": 13.0}, "O": {"Vzz_1e21_V_per_m2": 6.66, "asymmetry": 0.74, "isotope": "17O", "quadrupole_coupling_size_MHz": 4.12, "highest_NQR_line_MHz": 1.14}}}, "ground_state": {"method": "r²SCAN+U", "program": "dft", "energy_above_hull_meV_per_atom": 64, "magnetic_order": "ferromagnetic"}, "notes_on_the_results": {"notes": ["In 10²¹ V/m², Vzz comes out as −9.65 (asymmetry 0.00) at Ce. That isn't given as a value, since the f shell may be partly filled, and this calculation can't be relied on for which of its orbitals are filled.", "By Löwdin's projections, Sb's p orbital along the axis of Vzz holds 0.58 electrons, and the two across it 0.59 each on average. These counts move charge from anions to cations, so they compare only between sites with like neighbours, and to about 0.03 electron. In our tests an imbalance of under 0.2 electron followed the gradient poorly.", "The remaining notes are on the crystal's structure and ground state.", "The electrons with a U may settle in several states, and this is the lowest that a search found in this cell."]}, "run_times": {"this_property": ["r²SCAN+U single point with electric field gradients (18 atoms, 192 k-points, spin-polarised): 22 s on 16 vCPUs (AMD EPYC).", "r²SCAN+U single point (18 atoms, 192 k-points, spin-polarised): 31 s on 16 vCPUs (AMD EPYC).", "Together these used 14 vCPU-minutes."]}}